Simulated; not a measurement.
{"formula": "PuAl3", "space_group": "R-3m", "property": "orbital make-up of the electronic states", "method": {"name": "r²SCAN, with Löwdin's projections of the states", "program": "our DFT code", "known_error": "In our tests on 61 crystals, our DFT code and VASP agreed within 0.05 eV on a centre and 1 point on a share nine times in ten, but another choice of orbitals often changes a share by 10 to 60% of itself, and typically moves a centre by 0.1 eV, or by 0.3 for an early metal's d and 0.7 for a metal's p."}, "notes": ["Our DFT code projects the states on free atoms' orbitals, made orthogonal by Löwdin's method, and our own script averages over energy, so counts and shares are approximate.", "A shell's centre is the mean energy of the middle 80% of its filled states, over all its element's atoms, and its marks are the means around their 10% and 90% points. Its count includes its share of the bonds, so a formally empty shell has one too.", "Energies are from the Fermi level, and states are counted down to −12 eV, or −17 for Pu 6d and Al 3p. A shell may have gaps between its marks, so its centre is a mean and needn't be a level. Weight in a distant band can pull a mark far out, and the centre too.", "In reality the 5f states of Pu are much changed by spin–orbit coupling and by correlation, which are left out, so their figures are only a rough guide.", "Densities of states are of both spins, and are converged to about 5%, except beside narrow peaks and in dips. Those at the Fermi level are averaged over about 0.1 eV, so beside a steep edge they take in its tail.", "The rest of the states lies in shells that aren't named, such as most elements' outer s, or in no orbital, as between the atoms. Most metals' empty p shells aren't projected on, so their neighbours' counts and shares take in part of that weight.", "The d shell of Pu is wide enough to take in part of the neighbours' states, so its weight in the filled states and at the Fermi level can be too high.", "The remaining notes are on the crystal's structure and ground state.", "A partly filled 5f shell has several states in r²SCAN, and a calculation can end in one that is up to 0.1 eV per atom above the lowest, with another gap and another ranking of the magnetic orders. In our tests, r²SCAN's volumes for metals with moments on plutonium ran from 6% too small to 10% too large.", "The ground state's moments on plutonium are the spins alone, without the orbital moments that spin–orbit coupling brings. The real moments on plutonium, and their order, may be quite different, and in many such metals they vanish.", "DFT can miss strong correlation in the 5f bands of plutonium, so the real states at the Fermi level may be quite different.", "r²SCAN can give a metal moments that are too large, or that the real one lacks, and can choose the wrong order."], "caution": "The crystal's structure or ground state is in some doubt; see the notes after the results.", "values": {"filled_shells": {"Pu 6d": {"electrons_per_atom": 3.2, "centre_eV": -2.57, "lower_mark_eV": -5.8, "upper_mark_eV": -0.6}, "Pu 5f": {"electrons_per_atom": 5.3, "centre_eV": -0.95, "lower_mark_eV": -1.7, "upper_mark_eV": -0.3}, "Al 3p": {"electrons_per_atom": 1.8, "centre_eV": -2.84, "lower_mark_eV": -6.8, "upper_mark_eV": -0.7}}, "states_at_the_fermi_level_per_eV_per_atom": 0.77, "mean_states_per_eV_per_atom_in_ranges_from_the_fermi_level": {"−1.5 to 0 eV": 1.25, "−0.3 to 0 eV": 0.79, "0 to 0.3 eV": 0.85, "0 to 1.5 eV": 0.58}, "shares_at_the_fermi_level_percent": {"Pu 5f": 70, "Al 3p": 15, "Pu 6d": 11, "the rest": 4}, "states_at_the_fermi_level_per_eV_per_atom_of_its_element": {"Pu 6d": 0.33, "Pu 5f": 2.16, "Al 3p": 0.15}}, "structure": {"cell": {"a": 6.128, "c": 21.294}, "sites": [["Pu", "3a", 0, 0, 0], ["Pu", "6c", 0, 0, 0.2192], ["Al", "9e", 0.5, 0, 0], ["Al", "18h", 0.1522, 0.8478, 0.556]], "relaxed_in": "r²SCAN", "starting_structure": "a calculated one from the Materials Project"}, "ground_state": {"method": "r²SCAN", "program": "our DFT code", "energy_above_hull_meV_per_atom": 4, "magnetic_order": "antiferromagnetic"}, "notes_on_the_results": {"notes": ["Within 1.5 eV of the Fermi level the density of states, per eV and atom and averaged over about 0.1 eV, is highest (1.84) at −1.25 eV. It stays above half of that from −1.73 to −0.88 eV, which reaches beyond those 1.5 eV. Within 1.5 eV of the Fermi level it is lowest (0.40) at +1.15 eV.", "The remaining notes are on the crystal's structure and ground state.", "In its magnetic order, a distortion strains the crystal by up to 0.9% and shifts atoms by up to 0.04 Å, which is averaged out in the structure that is given."]}, "run_times": {"this_property": ["Our DFT code, r²SCAN single point with density of states (24 atoms, 120 k-points, 693-point k-mesh for the density of states, spin-polarised): 4.4 min on 16 vCPUs (AMD EPYC)."]}}